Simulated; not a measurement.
{"formula": "BaCaTa2O7", "space_group": "Immm", "property": "spin–orbit splittings at the band edges", "method": {"name": "r²SCAN with spin–orbit coupling", "program": "dft", "known_error": "In our tests on 11 semiconductors with no atom heavier than tellurium, r²SCAN's split-off energies were typically 5% under the measured ones (in Carrier and Wei, arXiv:cond-mat/0403409), while its gaps are usually too narrow, and its spin splittings have had only one test against measurement (Sakano et al., arXiv:1205.3005)."}, "notes": ["The bands, and so the gap, were made self-consistent with spin–orbit coupling, with no atom moved.", "The crystal has an inversion, which with time reversal keeps every level twofold, so no band's spins are split.", "Coordinates of k are in the reciprocal axes of the conventional cell.", "The remaining notes are on the crystal's structure and ground state.", "The gap in r²SCAN is typically 20 to 30% too narrow, by our tests."], "structure": {"cell": {"a": 3.967, "b": 7.741, "c": 20.136}, "sites": [["Ba", "4i", 0, 0, 0.2404], ["Ca", "2a", 0, 0, 0], ["Ca", "2d", 0.5, 0, 0.5], ["Ta", "8l", 0, 0.2514, 0.3998], ["O", "4h", 0, 0.1864, 0.5], ["O", "4i", 0, 0, 0.3824], ["O", "4j", 0.5, 0, 0.0709], ["O", "8l", 0, 0.2441, 0.087], ["O", "8l", 0, 0.3029, 0.3094]], "relaxed_in": "r²SCAN", "starting_structure": "a guess, made by putting other elements into another crystal's structure, and relaxing or resizing it with learned potentials"}, "values": {"r²SCAN_gap_without_the_coupling_eV": 2.84, "r²SCAN_gap_with_the_coupling_eV": 2.83, "valence_top_at": "near k = (0.5, 0, 0.17)", "conduction_bottom_at": "zone-boundary point k = (0, 0, 1)", "valence_spin_splitting_meV": 0, "valence_spin_splitting_coefficient_α_eV_Å": 0, "conduction_spin_splitting_meV": 0, "conduction_spin_splitting_coefficient_α_eV_Å": 0}, "ground_state": {"method": "r²SCAN", "program": "dft", "energy_above_hull_meV_per_atom": 0, "magnetic_order": "none"}, "notes_on_the_results": {"notes": ["Without the coupling, neither edge is a threefold level that lies clear of the other bands, so no split-off energy is given."]}, "run_times": {"this_property": ["r²SCAN+SOC single point with band energies (22 atoms, 36 k-points, with a search for the band edges over many further k-points): 23 s on 16 vCPUs (AMD EPYC)."]}}